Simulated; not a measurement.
{"film": "amorphous TiSi₂O₆", "guest": "Ir", "method": "Plane-wave PAW DFT in our DFT code, at Γ, in fixed periodic cells with one added atom of the guest. Many starts were proposed by a learned potential, and r²SCAN found every structure here, with a cutoff of 330 eV, coarse grids and a held total spin. Energies are single points at those structures, with a free spin and the program's search for lower electronic states, in r²SCAN, r²SCAN+rVV10 and PBEsol at 570 eV, and in HSE06 and DD-PBE0 at 510 eV. (The cutoffs are smooth, and the program's warnings quote their upper ends, 10% higher.) Another method may prefer another site, spin or path than r²SCAN's. DD-PBE0 is PBE0 with 1/ε∞ of exact exchange, here 0.37. A full shell with a wide gap was tested for a magnetic state only in r²SCAN. There is no spin–orbit coupling, and no thermal or zero-point term. A cell's highest filled and lowest empty Kohn–Sham levels are given where they lie at the guest, shifted for its images, which can put them outside the gap.", "cells": "The film is modelled by 5 periodic cells, with no surface, which were chosen from 8 for a low energy and a wide gap. They were quenched from the melt, with springs to keep hot anions from pairing: 3 by the learned potential NEP89, under 1 GPa, at a median of about 10 K/ps and 2 by the learned potential PET-MAD-S 1.6 at a median of about 300 K/ps. The learned potential PET-MAD-S 1.6 then annealed each briefly and kept whichever of 210 or more local disturbances lowered it, and r²SCAN+rVV10 relaxed it to zero stress. This record uses 2 of them.", "check_against_measurements": "We found no measured energy of solution or charge level to check these against. Ten ions' bonds in silica, two silicate glasses and As₂Se₃ were a mean of 3.7% from those in X-ray absorption, and mostly too long, which missed our mark of 3%. The measured ions have compensating charges nearby, which these lack, and six are in a glass of another composition.", "known_errors": "Cells scatter by a median 0.14 eV, and in 10 trials another seed's first search moved the stablest energy by a mean of 0.15 eV (each about 6% of a typical one), and at worst by 0.65 eV. In cells four times as large, 9 energies at charge +1 moved by a mean of 0.02 eV (about 1%), 16 at +2 by 0.10 eV (2%), and 10 at higher charges by 0.25 eV (5%), and at worst by 0.53 eV. About a tenth of charged sites have a potential that is centred away from the guest, and can be further off. VASP's r²SCAN, at the same structures, differed from 21 energies of solution by a mean of 0.04 eV (1.5%). A search twice as hard found a site over 0.1 eV lower for 16 of 81 charges, and ended that much higher for 3. Real films have rarer and deeper sites, and other defects, than a few small cells do, and their density may differ.", "film_alone": {"atoms_in_a_cell": {"O": 72, "Si": 24, "Ti": 12}, "density_g_per_cm3": 2.47, "r²SCAN_permittivity_at_Γ_as_a_median_of_three_cells": {"static": 5.7, "optical": 2.7}, "gap_at_Γ_eV": {"r²SCAN": 3.78, "r²SCAN+rVV10": 3.78, "PBEsol": 3.38, "HSE06": 5.08, "DD-PBE0": 7.1}}, "definitions": "An energy of solution is that of moving one atom from its own crystal (fcc Ir, relaxed in each semilocal method on a dense mesh), or from the vacuum, to the lowest site found in a cell. Any electrons go to or from the middle of that method's gap. A real contact sets another Fermi level, and each eV higher adds the charge × 1 eV, so a negative energy needn't mean that the metal dissolves. A charge is the whole cell's, and needn't be the guest's oxidation state. Its images are corrected by Kumagai and Oba's scheme. Charges from −1 to +3 were tried. A learned potential relaxed over 100 starts in a cell, in its voids and its bonds, and at each charge r²SCAN relaxed the lowest few and some others. In cell 1 r²SCAN also started from low sites found there for Mo and Ni. In cell 2 r²SCAN also started from low sites found there for Ni, Al and Li. The guest replaces no atom, so a slow reaction with the film could end lower. A charge has values only if r²SCAN leaves no loose electron, hole or spin in the film in at least half of the cells, though the film's own bonds may take up or give a pair of electrons. A level under 0 or over the gap lies in a band. Two of the film's atoms count as bonded up to 0.33 Å over their covalent radii's sum, unless both are Si, Ge, B or P and they share two or more N, O or C neighbours. A bond is listed as broken or made only if their distance also changes by over 0.5 Å, and a metal's contacts with metals, Si or Ge aren't listed.", "stablest_charge_at_mid-gap": {"r²SCAN": "+1", "r²SCAN+rVV10": "+1", "PBEsol": "+1", "HSE06": "+2", "DD-PBE0": "+2"}, "its_mean_energy_of_solution_eV": {"from_its_crystal": {"r²SCAN": 3.06, "r²SCAN+rVV10": 3.08, "PBEsol": 3.19}, "from_the_free_atom": {"r²SCAN": -4.04, "r²SCAN+rVV10": -4.5, "PBEsol": -5.18, "HSE06": -3.56, "DD-PBE0": -3.8}}, "references'_moments_μB": {"the_free_atom": 3.0}, "mean_charge_levels_over_the_valence_edge_eV": {"r²SCAN": {"+3/+2": 1.21, "+2/+1": 1.52, "+1/0": 2.24, "0/−1": 2.96}, "r²SCAN+rVV10": {"+3/+2": 1.21, "+2/+1": 1.5, "+1/0": 2.26, "0/−1": 2.95}, "PBEsol": {"+3/+1": 1.07, "+1/0": 2.2, "0/−1": 2.54}, "HSE06": {"+3/+2": 1.79, "+2/+1": 2.56, "+1/0": 3.16, "0/−1": 3.83}, "DD-PBE0": {"+3/+2": 2.73, "+2/+1": 3.9, "+1/0": 4.4, "0/−1": 5.06}}, "methods_agree_on": {"the_stablest_charge": false, "the_sign_from_its_crystal": true, "the_sign_from_the_free_atom": true}, "by_charge": {"−1": {"mean_from_its_crystal_eV": {"r²SCAN": 4.48, "r²SCAN+rVV10": 4.51, "PBEsol": 4.55}, "mean_from_the_free_atom_eV": {"r²SCAN": -2.63, "r²SCAN+rVV10": -3.07, "PBEsol": -3.82, "HSE06": -1.63, "DD-PBE0": -1.1}, "r²SCAN_lowest_sites": {"cell 1": {"from_its_crystal_eV": 4.0, "charge_correction_in_that_eV": 0.28, "film's_bonds_changed": {"made": {"Ti–O": 1}}, "neighbours_Å": "O 1.95, O 2.02, O 2.18, Ti 2.43, Ti 2.46", "guest's_Bader_charge_e": -0.05, "cell's_moment_μB": 0, "highest_filled_level": {"over_the_film's_valence_edge_eV": 2.63, "share_on_the_guest": 0.55}, "atoms_within_3.6_Å_of_the_guest_xyz": "O 1.52 -0.37 1.16; O -1.52 0.52 -1.22; O 1.01 -1.52 -1.19; Ti -2.21 0.85 0.53; Ti -0.15 1.93 -1.52; Ti 0.76 1.04 2.14; Ti 2.69 -0.84 -0.51; O -1.35 1.50 2.22; O 0.95 1.38 -2.88; Ti -0.07 -2.37 -2.36; O 3.13 0.91 -0.82; O 0.71 3.26 -0.57; O -3.25 -0.60 0.91"}, "cell 2": {"from_its_crystal_eV": 4.95, "charge_correction_in_that_eV": 0.31, "film's_bonds_changed": {"broken": {"Ti–O": 1}, "made": {"Ti–O": 2}}, "neighbours_Å": "O 1.92, O 2.09, Ti 2.20", "guest's_Bader_charge_e": -0.02, "cell's_moment_μB": 0, "highest_filled_level": {"over_the_film's_valence_edge_eV": 3.16, "share_on_the_guest": 0.7}, "atoms_within_3.6_Å_of_the_guest_xyz": "O 0.49 -1.67 -0.79; O -0.75 1.67 1.01; Ti -0.03 1.80 -1.26; Ti 1.14 1.81 1.65; Si -2.20 1.27 1.66; O 1.30 2.81 -0.33; O -2.26 -0.24 2.25; Si 0.73 -2.15 -2.29; O -1.75 2.45 -1.54; O 0.54 1.06 3.25; O 2.90 1.28 1.51; O 0.70 1.68 -3.04; O -2.63 -2.38 0.36"}}}, "0": {"mean_from_its_crystal_eV": {"r²SCAN": 3.41, "r²SCAN+rVV10": 3.45, "PBEsol": 3.71}, "mean_from_the_free_atom_eV": {"r²SCAN": -3.7, "r²SCAN+rVV10": -4.13, "PBEsol": -4.67, "HSE06": -2.92, "DD-PBE0": -2.6}, "r²SCAN_lowest_sites": {"cell 1": {"from_its_crystal_eV": 3.3, "film's_bonds_changed": {"broken": {"Si–O": 1, "Ti–O": 1}, "made": {"Ti–O": 1}}, "neighbours_Å": "O 1.90, O 1.97, O 2.29, Ti 2.50, Ti 2.54", "guest's_Bader_charge_e": 0.23, "cell's_moment_μB": 1.0, "guest's_Hirshfeld_moment_μB": 0.72, "highest_filled_level": {"over_the_film's_valence_edge_eV": 1.32, "share_on_the_guest": 0.49}, "lowest_empty_level": {"over_the_film's_valence_edge_eV": 2.81, "share_on_the_guest": 0.55}, "atoms_within_3.6_Å_of_the_guest_xyz": "O 1.60 0.02 1.01; O -1.44 0.65 -1.18; O 1.29 -1.31 -1.37; Ti -2.18 1.11 0.53; Ti -0.03 1.99 -1.57; Ti 0.78 1.22 2.22; Ti 2.88 -0.70 -0.56; O -1.24 1.70 2.16; O -1.32 -2.42 -1.37; Ti 0.08 -2.08 -2.47; O 0.76 3.14 -0.36; O -3.26 -0.30 0.80; O 1.05 1.43 -2.90"}, "cell 2": {"from_its_crystal_eV": 3.52, "film's_bonds_changed": {"broken": {"Si–O": 1}, "made": {"Ti–O": 2}}, "neighbours_Å": "O 1.87, O 1.98, Si 2.26", "guest's_Bader_charge_e": -0.03, "cell's_moment_μB": 1.0, "guest's_Hirshfeld_moment_μB": 0.8, "highest_filled_level": {"over_the_film's_valence_edge_eV": 1.73, "share_on_the_guest": 0.87}, "lowest_empty_level": {"over_the_film's_valence_edge_eV": 3.37, "share_on_the_guest": 0.67}, "atoms_within_3.6_Å_of_the_guest_xyz": "O 0.35 0.20 -1.83; O -0.60 0.32 1.86; Si 0.89 -2.07 -0.20; Ti 0.43 -1.30 2.39; O 0.65 -2.81 1.23; O 0.25 -2.88 -1.43; Si -2.14 0.83 2.28; O -3.06 0.30 1.08; O 2.49 -2.10 -0.42; O 2.06 -0.45 2.62; Si 1.29 -0.03 -3.12"}}}, "+1": {"mean_from_its_crystal_eV": {"r²SCAN": 3.06, "r²SCAN+rVV10": 3.08, "PBEsol": 3.19}, "mean_from_the_free_atom_eV": {"r²SCAN": -4.04, "r²SCAN+rVV10": -4.5, "PBEsol": -5.18, "HSE06": -3.55, "DD-PBE0": -3.45}, "r²SCAN_lowest_sites": {"cell 1": {"charge_correction_in_that_eV": 0.25, "film's_bonds_changed": {"made": {"Ti–O": 2}}, "neighbours_Å": "O 1.99, O 2.00, O 2.08, O 2.08, Ti 2.47", "guest's_Bader_charge_e": 0.68, "cell's_moment_μB": 0, "highest_filled_level": {"over_the_film's_valence_edge_eV": 1.33, "share_on_the_guest": 0.66}, "atoms_within_3.6_Å_of_the_guest_xyz": "O -0.06 -1.76 0.95; O 0.48 1.60 -1.11; O -1.28 -0.77 -1.44; O 0.95 1.07 1.51; Ti -0.43 2.31 0.77; Ti -2.43 0.75 -1.06; Si 2.07 1.69 -1.51; O -2.01 2.35 -0.23; Si -0.54 -1.80 -2.50; O 0.34 -2.75 -1.49; Si 0.25 -3.14 0.08; O 2.88 0.31 -1.41; Ti -1.55 -2.22 2.05; Si 1.98 0.76 2.75"}, "cell 2": {"from_its_crystal_eV": 3.12, "charge_correction_in_that_eV": 0.24, "film's_bonds_changed": "none", "neighbours_Å": "O 1.99, O 2.03, O 2.11, O 2.17, Ti 2.47", "guest's_Bader_charge_e": 0.67, "cell's_moment_μB": 0, "highest_filled_level": {"over_the_film's_valence_edge_eV": 1.12, "share_on_the_guest": 0.72}, "lowest_empty_level": {"over_the_film's_valence_edge_eV": 3.02, "share_on_the_guest": 0.03}, "atoms_within_3.6_Å_of_the_guest_xyz": "O 0.85 -1.76 0.40; O 1.91 0.43 -0.53; O -0.71 1.94 -0.44; O -1.72 -1.33 -0.10; Ti 1.56 -1.31 -1.39; Ti 1.13 2.04 -1.01; O 0.00 -2.21 -2.12; Si -1.44 -2.46 -1.35; Si -2.68 -1.41 1.27; Ti 1.96 -2.09 1.86; O -3.07 0.10 1.59; Si -1.99 2.98 -0.26"}}}, "+2": {"mean_from_its_crystal_eV": {"r²SCAN": 3.43, "r²SCAN+rVV10": 3.47, "PBEsol": 3.89}, "mean_from_the_free_atom_eV": {"r²SCAN": -3.67, "r²SCAN+rVV10": -4.11, "PBEsol": -4.49, "HSE06": -3.56, "DD-PBE0": -3.8}, "r²SCAN_lowest_sites": {"cell 1": {"from_its_crystal_eV": 3.35, "charge_correction_in_that_eV": 0.92, "film's_bonds_changed": {"broken": {"Ti–O": 2}, "made": {"Ti–O": 3}}, "neighbours_Å": "O 1.95, O 1.98, O 2.04, O 2.04, O 2.06, O 2.12", "guest's_Bader_charge_e": 1.61, "cell's_moment_μB": 1.0, "guest's_Hirshfeld_moment_μB": 0.02, "atoms_within_3.6_Å_of_the_guest_xyz": "O -1.93 -0.25 0.05; O 0.05 -0.70 1.85; O 0.11 -1.98 -0.50; O -0.16 1.97 0.50; O -0.08 0.81 -1.89; O 2.12 0.12 0.04; Ti 1.82 -1.77 0.28; Ti -0.43 2.74 -1.31; Ti -0.14 0.42 3.18; Ti -3.13 0.21 1.21; Si 0.67 3.07 1.44; Ti -1.13 -2.88 -1.57; Si 3.31 0.84 -0.88"}, "cell 2": {"from_its_crystal_eV": 3.51, "charge_correction_in_that_eV": 0.89, "film's_bonds_changed": {"made": {"Ti–O": 2}}, "neighbours_Å": "O 1.94, O 2.04, O 2.10, O 2.10", "guest's_Bader_charge_e": 1.08, "cell's_moment_μB": 1.0, "guest's_Hirshfeld_moment_μB": 0.83, "highest_filled_level": {"over_the_film's_valence_edge_eV": 0.29, "share_on_the_guest": 0.72}, "lowest_empty_level": {"over_the_film's_valence_edge_eV": 1.46, "share_on_the_guest": 0.74}, "atoms_within_3.6_Å_of_the_guest_xyz": "O -1.30 0.00 1.43; O 1.34 0.82 1.31; O -1.15 -1.10 -1.36; O 1.00 0.13 -1.84; Si 0.16 -1.27 -2.31; Ti -0.16 1.62 2.14; Si -2.95 -0.37 1.35; O 1.16 -2.47 -1.94; O -3.34 -0.22 -0.21; O -1.23 2.89 1.50; Si 2.61 0.36 -2.36"}}}, "+3": {"mean_from_its_crystal_eV": {"r²SCAN": 4.12, "r²SCAN+rVV10": 4.15, "PBEsol": 4.44}, "mean_from_the_free_atom_eV": {"r²SCAN": -2.99, "r²SCAN+rVV10": -3.43, "PBEsol": -3.94, "HSE06": -2.82, "DD-PBE0": -2.98}, "r²SCAN_lowest_sites": {"cell 1": {"from_its_crystal_eV": 3.53, "charge_correction_in_that_eV": 2.09, "film's_bonds_changed": {"broken": {"Si–O": 1, "Ti–O": 2}, "made": {"Ti–O": 3}}, "neighbours_Å": "O 1.94, O 1.98, O 2.02, O 2.06, O 2.10, O 2.11", "guest's_Bader_charge_e": 1.6, "cell's_moment_μB": 0, "highest_filled_level": {"over_the_film's_valence_edge_eV": -0.52, "share_on_the_guest": 0.56}, "atoms_within_3.6_Å_of_the_guest_xyz": "O -1.93 -0.23 0.03; O 0.04 -0.78 1.82; O 0.10 -1.95 -0.52; O -0.09 0.85 -1.87; O -0.04 2.04 0.49; O 2.11 0.08 0.04; Ti 1.83 -1.81 0.26; Ti -0.27 2.76 -1.32; Ti -0.24 0.22 3.23; Ti -3.17 0.18 1.16; Si 0.64 2.83 1.76; Ti -1.12 -2.89 -1.61; Si 3.30 0.80 -0.90"}, "cell 2": {"from_its_crystal_eV": 4.7, "charge_correction_in_that_eV": 1.88, "film's_bonds_changed": {"made": {"Ti–O": 3}}, "neighbours_Å": "O 2.01, O 2.01, O 2.04, O 2.11, O 2.13", "guest's_Bader_charge_e": 1.36, "cell's_moment_μB": 0, "highest_filled_level": {"over_the_film's_valence_edge_eV": -0.55, "share_on_the_guest": 0.63}, "lowest_empty_level": {"over_the_film's_valence_edge_eV": 1.09, "share_on_the_guest": 0.53}, "atoms_within_3.6_Å_of_the_guest_xyz": "O -1.65 -1.13 0.12; O 0.26 -1.24 1.56; O 0.15 1.37 1.50; O 0.17 -1.60 -1.36; O 0.41 1.91 -0.85; Si -1.38 -1.55 1.70; Si 0.06 2.74 0.59; Ti 1.52 0.25 2.44; O 2.41 -0.46 -2.02; Si 1.62 -1.87 -2.10; Ti -1.62 -2.39 -1.61; O -2.08 -0.44 2.62; O 2.97 -0.45 1.70"}}}}, "doubts": ["Some of these results are doubtful; see the notes after them."], "notes_on_the_results": {"doubts": ["At charge 0 in cell 1, the film ends 0.06 eV lower in r²SCAN once the guest is taken out again, and that gain isn't counted.", "At charge +2 in cell 1, in r²SCAN, r²SCAN+rVV10 and PBEsol, an electron lies in the film, away from the guest.", "At charge +2 in cell 1, in HSE06 and DD-PBE0, much of the spin lies in the film, away from the guest.", "At charge +2, the cells' sites rank quite differently in DD-PBE0 than in r²SCAN, so the mean there is probably too high, and its levels unsure."]}, "run_times": ["the guest's starting places, by geometry alone, 2 runs: 9 to 10 s each on 4 vCPUs (AMD EPYC 9755).", "relaxations with a learned potential, and not DFT, 20 runs (109 atoms): 3 to 25 s each on one shared H100.", "relaxations at each charge, in r²SCAN at the searches' cutoff, in our DFT code, 2 runs (109 atoms): 263 to 283 s each on one H100.", "relaxations at each charge, in r²SCAN at the searches' cutoff, in our DFT code, 12 runs (109 atoms): 505 to 2,666 s each on 4 vCPUs (AMD EPYC 9755).", "relaxations of the film with the guest taken out, in r²SCAN at the searches' cutoff, in our DFT code, 5 runs (108 atoms): 98 to 613 s each on 4 vCPUs (AMD EPYC 9755).", "single points in r²SCAN, with the search for lower states, in our DFT code, 4 runs (108 atoms): 166 to 466 s each on 8 vCPUs (AMD EPYC 9755).", "single points in r²SCAN, then r²SCAN+rVV10, then PBEsol, with the search for lower states, in our DFT code, 12 runs (108 to 109 atoms): 96 to 439 s each on 8 vCPUs (AMD EPYC, AMD EPYC 9755).", "single points in HSE06, then DD-PBE0, with the search for lower states, in our DFT code, 2 runs (108 atoms): 19 to 23 s each on one H200.", "single points in HSE06, then DD-PBE0, with the search for lower states, in our DFT code, 10 runs (109 atoms): 29 to 77 s each on one H100.", "the free atom in r²SCAN, in our DFT code (1 atoms): 272 s on 8 vCPUs (AMD EPYC).", "the free atom in r²SCAN+rVV10, in our DFT code (1 atoms): 353 s on 8 vCPUs (AMD EPYC).", "the free atom in PBEsol, in our DFT code (1 atoms): 389 s on 8 vCPUs (AMD EPYC).", "the free atom in HSE06, in our DFT code (1 atoms): 138 s on 8 vCPUs (AMD EPYC).", "the free atom in DD-PBE0, in our DFT code (1 atoms): 121 s on 8 vCPUs (AMD EPYC 9755).", "the guest's own crystal, relaxed in r²SCAN, in our DFT code (1 atoms): 13 s on 8 vCPUs (AMD EPYC).", "the guest's own crystal, relaxed in r²SCAN+rVV10, in our DFT code (1 atoms): 15 s on 8 vCPUs (AMD EPYC).", "the guest's own crystal, relaxed in PBEsol, in our DFT code (1 atoms): 10 s on 8 vCPUs (AMD EPYC)."]}